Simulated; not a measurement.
{"formula": "Ag2HgGeO4", "space_group": "Fmm2", "property": "electronic permittivity and Born charges", "method": {"name": "HSE06 perturbation theory, with the ions held, on the structure from r²SCAN", "program": "dft", "known_error": "In our tests of HSE06 on 19 crystals without moments, the electronic permittivity was typically 2% from the measured one, and at worst 35% too low."}, "notes": ["HSE06, or a U, can also open a gap in a crystal that is really a metal, and an insulator's response then doesn't apply to it.", "The structure's stability wasn't tested in HSE06.", "The remaining notes are on the crystal's structure and ground state.", "The ground state's two gaps alone don't show whether spin–orbit coupling has inverted the bands.", "r²SCAN puts Cu's and Ag's filled d levels too high, so such a compound's gap is typically 0.8 to 1.5 eV too narrow, and can close."], "caution": "Some of these results are doubtful; see the notes after them.", "structure": {"cell": {"a": 6.661, "b": 6.844, "c": 10.677}, "sites": [["Ag", "8b", 0.25, 0.25, 0], ["Hg", "4a", 0, 0, 0.2181], ["Ge", "4a", 0, 0, 0.7631], ["O", "8c", 0, 0.201, 0.658], ["O", "8d", 0.2179, 0, 0.8548]], "relaxed_in": "r²SCAN", "starting_structure": "a calculated one from the Alexandria database"}, "values": {"electronic_permittivity": null, "refractive_index": null, "principal_refractive_indices": null, "birefringence": null, "reflectance_below_the_gap": null, "electronic_polarisability_Å3_per_formula_unit": null, "electronic_permittivity_tensor": null, "born_charges_e": null}, "ground_state": {"method": "r²SCAN", "program": "dft", "energy_above_hull_meV_per_atom": 72, "magnetic_order": "none"}, "notes_on_the_results": {"notes": ["The numbers that follow are only as calculated, and are too unsure to count as results. The response to a field didn't converge with the k-points of our usual mesh, and no finer one was run.", "Electronic permittivity ε∞, with the ions held: 4.38 along a, 4.89 along b and 4.40 along c, with a mean of 4.56. Well below the gap and above the vibrations, the mean gives a refractive index of 2.134, and the birefringence is 0.118.", "Born charges in e, as means over directions: Ag +1.37 (principal values +1.14, +1.29 and +1.70), Hg +2.48 (principal values +1.83, +2.42 and +3.19), Ge +3.22 (principal values +2.68, +3.32 and +3.67), O1 −2.14 (principal values −3.05, −1.77 and −1.61), O2 −2.08 (principal values −2.45, −1.99 and −1.81).", "The crystal has no gap in r²SCAN, and a separate run found one of 0.87 eV in HSE06. Band gap in HSE06, with spin–orbit coupling: 0.81 eV, against 0.87 eV without it. With it the least direct gap is 0.92 eV.", "Where the gap without exact exchange is narrow or closed, as it is here, HSE06's electronic permittivity can be far off."]}, "run_times": {"this_property": ["HSE06 single point (8 atoms, 75 k-points): 34 s on 16 vCPUs (AMD EPYC).", "HSE06 DFPT permittivity and Born charges with their ground state (8 atoms, 75 k-points): 9.9 min on 16 vCPUs (AMD EPYC).", "Together these used 2.8 vCPU-hours."]}}